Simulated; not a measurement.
{"reaction": "[B(iPr)3]2 → 2 B(iPr)3", "what": "Splitting the dimer of triisopropylborane, in the gas", "ligands": {"iPr": "isopropyl"}, "about": "Each species is calculated as one uncharged molecule in vacuum, in its lowest form found, whatever its form in a real solid, liquid or vapour. Molecules are chosen to fill series, and some have never been made.", "series": ["Splitting the dimer of M(iPr)3, in the gas", "Splitting the dimer of BZ3, in the gas"], "method": {"program": "The DFT code, in Gaussian basis sets, with all electrons and scalar relativity (X2C).", "structures": "Shapes, conformers and spins were searched with the learned potential OrbMol-v2. The lowest few of each spin were then relaxed in PBE0-D3(BJ), which also gave the harmonic vibrations. That used x2c-TZVPPall on C and H, and the energies' basis on other atoms.", "energies": "Single points on those structures, each with a search for lower electronic states, in x2c-TZVPPall (quadruple zeta from K on) with added diffuse functions, and with no counterpoise correction. Open shells are unrestricted, and so is a singlet where that lowers it. Each species has the spin that is lowest in ωB97M-V, which is the main method. ωB97M(2) is a double hybrid.", "thermal_terms": "An ideal gas at 1 bar, of rigid rotors with PBE0-D3(BJ)'s unscaled harmonic vibrations. The entropy of modes under about 100 cm⁻¹ is damped by Grimme's formula. Only one conformer counts, so entropies and free energies of floppy molecules are rough. All the methods share these terms, and the spin–orbit shift.", "charges_and_bond_orders": "Intrinsic charges and spin populations come from the DFT code's own form of intrinsic atomic orbitals, and bond orders are Wiberg–Mayer indices in similar orbitals.", "spin_orbit_coupling": "Only degenerate radicals' first-order lowering is counted, from their PBE0 orbitals, or for a free atom from the DFT code's built-in PBE atom."}, "check_against_measurements": "This reaction counts as unchecked, as the check had too few cases like it. On 20 measured enthalpies of splitting dimers (halides of Li, Na, K, Al, Ga, In, Sn and Fe, and Al2Me6), ωB97M-V is off by a mean of 5 kJ/mol (3.1%), and passes the marks that were set beforehand.", "check_of_the_search": "Of 139 random reactions that were searched again, with 2.5 times the effort and other random starts, 0 of 263 species and 2 of 32 saddles came out over 4 kJ/mol lower. The largest fall in a barrier was 41 kJ/mol (13%). The reaction enthalpies moved by a mean of 0.1 kJ/mol (0.04%). That leaves out 1 whose repeat hadn't ended.", "products_less_reactants": {"enthalpy_at_298_K_kJ_per_mol": {"ωB97M-V": 15.1, "PBE0-D3(BJ)": 14.3, "r²SCAN-D4": 12.8, "ωB97M(2)": 12.2}, "agreement": "The 4 values agree on its sign. They span 3 kJ/mol, or 19% of ωB97M-V's.", "its_parts_kJ_per_mol": {"ωB97M-V electronic energy": 20.5, "spin–orbit shift": 0.0, "PBE0-D3(BJ) zero-point energy": -1.9, "heating to 298 K": -3.5}, "PBE0-D3(BJ)_entropy_at_298_K_J_per_mol_K": 148, "ωB97M-V_Gibbs_energy_at_1_bar_kJ_per_mol": {"298 K": -29, "500 K": -64, "700 K": -99}, "D3(BJ)_dispersion's_part_of_PBE0's_value_kJ_per_mol": 20.6}, "ceilings_on_the_rate": {"method": "A rough ceiling, as no path was searched: the equilibrium constant, times the rate at which the two products would rejoin if every collision of hard spheres 5 Å across did so, and at most kT/h. A barrier to rejoining, a change of spin or the need to line up makes the real rate lower, perhaps by powers of ten. It's the forward rate alone, in the high-pressure limit, so a small molecule at a reactor's pressure can be far slower, and a surface far faster. The rates aren't checked against measurements, and an error of 10 kJ/mol changes one 8-fold at 300 °C. The methods share their entropies, whose error can be tenfold too, and isn't in the spread.", "200 °C": "In every method it's at the cap that kT/h sets, 10^13.0 per s, so the energies don't limit it.", "300 °C": "In every method it's at the cap that kT/h sets, 10^13.1 per s, so the energies don't limit it.", "400 °C": "In every method it's at the cap that kT/h sets, 10^13.1 per s, so the energies don't limit it."}, "species": [{"species": "[B(iPr)3]2", "name": "triisopropylborane dimer", "formula": "C18H42B2", "spin": "singlet", "starts_relaxed": {"by the learned potential": 72, "by DFT, until clearly higher": 3}, "in_PBE0-D3(BJ)": {"bonds_to_the_centre": [{"ligand": "iPr", "count": 6, "distances_Å": {"B–C": 1.579}, "bond_order": 0.97, "relaxed_force_constant_N_per_m": 348, "ligand's_intrinsic_charge_e": -0.12}], "angles_degrees": {"C–B–C": [120]}, "distance_between_the_centres_Å": 6.197, "bond_order_between_the_centres": 0.0, "centre's_charge_e": {"intrinsic": 0.37, "Bader": 1.96}, "dipole_moment_D": 0.0, "highest_filled_level_eV": -7.46, "orbital_gap_eV": 6.92, "zero_point_energy_kJ_per_mol": 1500.4, "entropy_at_298_K_J_per_mol_K": 798, "strongest_harmonic_infrared_bands_[cm⁻¹,km/mol]": [[968, 250], [1504, 157], [3030, 506], [3098, 345], [3111, 414]], "atoms_Å": "B 0.000 0.000 0.000; C 0.980 1.417 -1.880; C -0.157 1.316 -0.859; C -1.513 1.328 -1.567; H 0.985 0.558 -2.556; H 0.870 2.315 -2.495; H 1.959 1.465 -1.397; H -0.108 2.204 -0.218; H -2.344 1.318 -0.858; H -1.620 2.224 -2.186; H -1.627 0.463 -2.224; C 1.270 -2.164 -0.489; C -0.043 -1.411 -0.709; C -1.222 -2.231 -0.183; H 2.125 -1.626 -0.905; H 1.237 -3.147 -0.967; H 1.464 -2.321 0.575; H -0.179 -1.290 -1.789; H -2.180 -1.741 -0.377; H -1.144 -2.392 0.895; H -1.253 -3.214 -0.661; C -1.007 0.777 2.212; C 0.199 0.093 1.564; C 1.483 0.860 1.888; H -0.872 0.858 3.294; H -1.146 1.789 1.823; H -1.934 0.225 2.037; H 0.289 -0.908 2.001; H 1.624 0.941 2.970; H 1.451 1.876 1.485; H 2.368 0.368 1.476; B -0.580 -1.986 -5.842; C -1.370 -3.527 -3.972; C -0.265 -3.287 -5.003; C 1.093 -3.155 -4.309; H -1.468 -2.680 -3.288; H -1.151 -4.411 -3.367; H -2.343 -3.685 -4.445; H -0.222 -4.166 -5.655; H 1.909 -3.037 -5.027; H 1.309 -4.043 -3.708; H 1.115 -2.294 -3.637; C -2.074 0.017 -5.304; C -0.682 -0.588 -5.115; C 0.390 0.365 -5.649; H -2.856 -0.618 -4.881; H -2.142 0.993 -4.815; H -2.302 0.164 -6.363; H -0.514 -0.705 -4.039; H 1.400 -0.017 -5.477; H 0.276 0.529 -6.724; H 0.320 1.340 -5.158; C 0.470 -2.622 -8.079; C -0.793 -2.083 -7.404; C -1.991 -2.983 -7.718; H 0.327 -2.705 -9.160; H 0.725 -3.617 -7.705; H 1.333 -1.974 -7.909; H -1.000 -1.093 -7.826; H -2.140 -3.067 -8.798; H -1.841 -3.993 -7.328; H -2.918 -2.596 -7.287"}}, {"species": "B(iPr)3", "name": "triisopropylborane", "formula": "C9H21B", "spin": "singlet", "starts_relaxed": {"by the learned potential": 32, "by DFT, until clearly higher": 2}, "in_PBE0-D3(BJ)": {"bonds_to_the_centre": [{"ligand": "iPr", "count": 3, "distances_Å": {"B–C": 1.58}, "bond_order": 0.97, "relaxed_force_constant_N_per_m": 348, "ligand's_intrinsic_charge_e": -0.13}], "angles_degrees": {"C–B–C": [120]}, "centre's_charge_e": {"intrinsic": 0.37, "Bader": 1.96}, "dipole_moment_D": 0.0, "highest_filled_level_eV": -7.51, "orbital_gap_eV": 7.05, "zero_point_energy_kJ_per_mol": 749.3, "entropy_at_298_K_J_per_mol_K": 473, "strongest_harmonic_infrared_bands_[cm⁻¹,km/mol]": [[968, 112], [1352, 80], [3029, 261], [3097, 172], [3110, 196]], "atoms_Å": "B 0.000 0.000 0.000; C -0.529 -0.637 2.415; C -0.109 0.509 1.492; C -1.112 1.661 1.585; H -1.498 -1.049 2.121; H -0.620 -0.290 3.448; H 0.195 -1.456 2.406; H 0.860 0.882 1.843; H -0.813 2.515 0.971; H -2.107 1.349 1.255; H -1.204 2.013 2.616; C -1.028 -2.040 -1.139; C -1.273 -0.586 -0.730; C -1.615 0.262 -1.958; H -1.900 -2.449 -1.657; H -0.828 -2.680 -0.276; H -0.176 -2.123 -1.818; H -2.141 -0.569 -0.061; H -0.788 0.279 -2.672; H -1.842 1.297 -1.690; H -2.488 -0.143 -2.477; C 1.835 1.540 -0.873; C 1.380 0.083 -0.764; C 2.441 -0.752 -0.042; H 1.118 2.152 -1.427; H 2.796 1.609 -1.391; H 1.962 1.992 0.114; H 1.281 -0.312 -1.781; H 3.403 -0.688 -0.558; H 2.165 -1.808 0.009; H 2.594 -0.400 0.982"}}], "notes_on_the_results": {"remarks": ["The lowest dimer found is a loose pair, with no bonded bridge."]}, "run_times": ["search over shapes, conformers and spins, with the learned potential OrbMol-v2, 2 runs (31 to 62 atoms): 154 to 1,247 s each on 4 vCPUs (AMD EPYC).", "PBE0-D3(BJ) relaxations and vibrations, in the DFT code (62 atoms): 600 s on 32 vCPUs (AMD EPYC).", "single points in four functionals, with PBE0's charges and bond orders, in the DFT code (62 atoms): 369 s on 32 vCPUs (AMD EPYC).", "PBE0-D3(BJ) relaxations and vibrations, in the DFT code (31 atoms): 116 s on 16 vCPUs (AMD EPYC).", "single points in four functionals, with PBE0's charges and bond orders, in the DFT code (31 atoms): 129 s on 16 vCPUs (AMD EPYC)."]}